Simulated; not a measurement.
{"formula": "Ca2PtP", "space_group": "Amm2", "property": "orbital make-up of the electronic states", "method": {"name": "r²SCAN, with Löwdin's projections of the states", "program": "our DFT code", "known_error": "In our tests on 61 crystals, our DFT code and VASP agreed within 0.05 eV on a centre and 1 point on a share nine times in ten, but another choice of orbitals often changes a share by 10 to 60% of itself, and typically moves a centre by 0.1 eV, or by 0.3 for an early metal's d and 0.7 for a metal's p."}, "notes": ["Our DFT code projects the states on free atoms' orbitals, made orthogonal by Löwdin's method, and our own script averages over energy, so counts and shares are approximate.", "A shell's centre is the mean energy of the middle 80% of its filled states, over all its element's atoms, and its marks are the means around their 10% and 90% points. Its count includes its share of the bonds, so a formally empty shell has one too.", "Energies are from the Fermi level, and states are counted down to −12 eV, or −17 for P 3p. A shell may have gaps between its marks, so its centre is a mean and needn't be a level. Weight in a distant band can pull a mark far out, and the centre too.", "Densities of states are of both spins, and are converged to about 5%, except beside narrow peaks and in dips. Those at the Fermi level are averaged over about 0.1 eV, so beside a steep edge they take in its tail.", "The rest of the states lies in shells that aren't named, such as most elements' outer s, or in no orbital, as between the atoms. Most metals' empty p shells aren't projected on, so their neighbours' counts and shares take in part of that weight.", "The empty d shell of Ca is projected on for the shares, and not for the counts.", "The d shell of Ca is wide enough to take in part of the neighbours' states, so its weight at the Fermi level can be too high.", "These states are calculated without spin–orbit coupling, which would split Pt 5d."], "structure": {"cell": {"a": 4.321, "b": 4.322, "c": 9.824}, "sites": [["Ca", "2a", 0, 0, 0], ["Ca", "2b", 0.5, 0, 0.2896], ["Pt", "2a", 0, 0, 0.6983], ["P", "2b", 0.5, 0, 0.593]], "relaxed_in": "r²SCAN", "starting_structure": "a calculated one from the Alexandria database"}, "values": {"filled_shells": {"Pt 5d": {"electrons_per_atom": 9.3, "centre_eV": -3.6, "lower_mark_eV": -5.2, "upper_mark_eV": -2.0}, "P 3p": {"electrons_per_atom": 4.5, "centre_eV": -3.51, "lower_mark_eV": -5.8, "upper_mark_eV": -1.0}}, "states_at_the_fermi_level_per_eV_per_atom": 0.6, "mean_states_per_eV_per_atom_in_ranges_from_the_fermi_level": {"−1.5 to 0 eV": 0.4, "−0.3 to 0 eV": 0.45, "0 to 0.3 eV": 0.67, "0 to 1.5 eV": 0.45}, "shares_at_the_fermi_level_percent": {"Ca 3d": 42, "P 3p": 15, "Pt 5d": 9, "the rest": 34}, "states_at_the_fermi_level_per_eV_per_atom_of_its_element": {"Ca 3d": 0.51, "Pt 5d": 0.21, "P 3p": 0.36}}, "ground_state": {"method": "r²SCAN", "program": "our DFT code", "energy_above_hull_meV_per_atom": 114, "magnetic_order": "none"}, "notes_on_the_results": {"notes": ["Within 1.5 eV of the Fermi level the density of states, per eV and atom and averaged over about 0.1 eV, is highest (0.70) at +0.15 eV. It stays above half of that from −0.23 to +0.62 eV. Within 1.5 eV of the Fermi level it is lowest (0.23) at −0.35 eV."]}, "run_times": {"this_property": ["Our DFT code, r²SCAN single point with density of states, 2 runs (4 atoms, 648 k-points, 4,335-point k-mesh for the density of states): 17 to 24 s each on 16 vCPUs.", "Of these, the runs added for the analysis of the shells (methods run: r²SCAN) used 4.5 vCPU-minutes.", "Of these, the runs added for the analysis of the Fermi level (methods run: r²SCAN) used 6.4 vCPU-minutes.", "A calculation may also rest on runs that weren't added for it."]}}